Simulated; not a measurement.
{"formula": "La2Rh3PdAs4", "space_group": "P-4m2", "property": "electric field gradients and quadrupole couplings", "method": {"name": "r²SCAN", "program": "dft", "known_error": "In our tests on 74 crystals, none a known magnet or with a U, 83 quadrupole couplings lay typically 10% from the measured ones, but small ones can be far off, and in four salts with nearly degenerate d orbitals Fe's Mössbauer splittings were mostly 1.6 to 3 times too large."}, "notes": ["The gradients are for atoms at rest. Vzz is the tensor's principal value of largest size. A coupling is the size of eQVzz/h, for the isotope's tabulated quadrupole moment Q (Stone, IAEA, INDC(NDS)-0833, 2021). A site's number counts its element's sites in the structure's order.", "The gradients are those of the magnetic state, whose order, uneven filling of the orbitals or slight distortion can give a site a gradient or an asymmetry that the structure's symmetry forbids. Where it makes a site's atoms differ, the largest is given. An NQR line leaves out the hyperfine field of that order, which would split it."], "caution": "Some of these results are doubtful; see the notes after them.", "structure": {"cell": {"a": 4.389, "c": 9.805}, "sites": [["La", "2g", 0, 0.5, 0.2542], ["Rh", "1a", 0, 0, 0], ["Rh", "2g", 0, 0.5, 0.6127], ["Pd", "1b", 0.5, 0.5, 0], ["As", "1c", 0.5, 0.5, 0.5], ["As", "1d", 0, 0, 0.5], ["As", "2g", 0, 0.5, 0.8636]], "relaxed_in": "r²SCAN", "starting_structure": "a calculated one from the Alexandria database"}, "values": {"sites": {"La": {"Vzz_1e21_V_per_m2": 1.01, "asymmetry": 0.03, "isotope": "139La", "quadrupole_coupling_size_MHz": 5.04, "highest_NQR_line_MHz": 1.08}, "Rh1": {"Vzz_1e21_V_per_m2": -3.91, "asymmetry": 0.0}, "Rh2": {"Vzz_1e21_V_per_m2": -3.43, "asymmetry": 0.0}, "Pd": {"Vzz_1e21_V_per_m2": null}, "As1": {"Vzz_1e21_V_per_m2": -8.23, "asymmetry": 0.0, "Vzz_axis": "along c", "isotope": "75As", "quadrupole_coupling_size_MHz": 61.9, "highest_NQR_line_MHz": 30.9}, "As2": {"Vzz_1e21_V_per_m2": -8.29, "asymmetry": 0.0, "Vzz_axis": "along c", "isotope": "75As", "quadrupole_coupling_size_MHz": 62.4, "highest_NQR_line_MHz": 31.2}, "As3": {"Vzz_1e21_V_per_m2": -1.5, "asymmetry": 0.66, "Vzz_axis": "at right angles to c", "isotope": "75As", "quadrupole_coupling_size_MHz": 11.3, "highest_NQR_line_MHz": 6.06}}}, "ground_state": {"method": "r²SCAN", "program": "dft", "energy_above_hull_meV_per_atom": 18, "magnetic_order": "ferromagnetic", "kind_of_order_is_decided_in_this_method": false}, "notes_on_the_results": {"notes": ["In 10²¹ V/m², Vzz comes out as +1.82 (asymmetry 0.00) at Pd. That isn't given as a value, since it's what is left of large parts that cancel, on which our codes have disagreed.", "By Löwdin's projections, As1's p orbital along the axis of Vzz holds 1.27 electrons, and the two across it 1.11 each on average; As2's p orbital along the axis of Vzz holds 1.27 electrons, and the two across it 1.11 each on average; As3's p orbital along the axis of Vzz holds 1.22 electrons, and the two across it 1.21 each on average. These counts move charge from anions to cations, so they compare only between sites with like neighbours, and to about 0.03 electron. In our tests an imbalance of under 0.2 electron followed the gradient poorly.", "At La, Rh1 and Rh2, a coarser mesh of k-points may change the gradient by up to a quarter, or by 0.04 × 10²¹ V/m² where it is small.", "The remaining notes are on the crystal's structure and ground state.", "The magnetic order is undecided, since the lowest states are too close to rank with confidence. DFT often gives a metal weak moments that the real one lacks, so this one's may not be real."]}, "run_times": {"this_property": ["r²SCAN single point with electric field gradients, 2 runs (10 atoms, spin-polarised): 87 s (968 k-points) and 2.3 min (2,028 k-points) on 16 vCPUs (AMD EPYC).", "r²SCAN single point (10 atoms, 486 k-points, spin-polarised): 73 s on 16 vCPUs (AMD EPYC).", "Together these used 79 vCPU-minutes."]}}